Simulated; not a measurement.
{"formula": "Mg3Pd2In", "space_group": "P4/mmm", "property": "optical response and colour of a metal", "method": {"name": "r²SCAN", "program": "dft", "known_error": "In our tests on 21 metals, its reflectance near 633 nm missed the measured one by 4 percentage points in the median, but by 19 to 28 in copper, TiN and AuAl₂, and in an earlier test by 38 in VN."}, "notes": ["The spectrum is that of independent particles, without local fields or spin–orbit coupling. The free electrons' damping isn't calculated, but taken as 0.1 eV. The transitions between bands are smeared by 0.1 eV, and their lifetimes, which would smooth peaks and dips, are left out.", "A reflectance is a flat surface's at normal incidence, and the colour is that of its mirror reflection in daylight. They and ε are means over polarisations. The film is free-standing and has that mean ε, and the sunlight is AM1.5G. The sphere is far smaller than the wavelength, and a value for a range is a mean over photon energy.", "The lowest plasmon is taken as the first energy at which ε₁ rises through zero with an ε₂ under 2, or under 5 if that zero is sharp. The strongest peak of energy loss can lie far higher. Over 8 eV ε₁ often grazes zero, so the plasmon can be many eV wide, and another zero could have counted. Its energy hasn't been tested against measurement."], "structure": {"cell": {"a": 3.098, "c": 11.193}, "sites": [["Mg", "1a", 0, 0, 0], ["Mg", "2g", 0, 0, 0.293], ["Pd", "2h", 0.5, 0.5, 0.1485], ["In", "1d", 0.5, 0.5, 0.5]], "relaxed_in": "r²SCAN", "starting_structure": "a calculated one from the Alexandria database"}, "values": {"unscreened_plasma_energy_of_free_electrons_eV": 6.9, "least_unscreened_plasma_energy_over_polarisations_eV": 6.82, "polarisation_of_plasmon_and_onset": "none, as they are those of the mean ε", "lowest_plasmon_eV": 9.26, "interband_onset_eV": null, "reflectance_percent": {"450 nm": 69, "550 nm": 76, "633 nm": 80, "650 nm": 80}, "permittivity_at_633_nm": {"ε1": -22, "ε2": 16}, "interband_ε2": {"0.5 eV": 118, "0.75 eV": 42, "1 eV": 21, "1.25 eV": 22, "1.5 eV": 33, "2 eV": 14, "3 eV": 8.4, "5 eV": 3.6}, "plasmonic_quality_−ε1/ε2_at_633_nm": 1.4, "colour_CIELAB": {"L*": 90, "a*": 0, "b*": 6, "C*": 6}, "sunlight_absorbed_by_an_opaque_piece_percent": 22, "daylight_through_a_10_nm_film_percent": 27, "width_of_hyperbolic_range_eV": 0.0, "absorption_of_a_small_sphere_in_water_um2_per_um3": {"400 to 700 nm": 17, "700 to 1350 nm": 3.1}, "mean_interband_ε2_from_800_to_2500_nm": 38}, "ground_state": {"method": "r²SCAN", "program": "dft", "energy_above_hull_meV_per_atom": 1, "magnetic_order": "none"}, "notes_on_the_results": {"notes": ["The free electrons' plasma energy is 6.90 eV (6.8 across c and 7.0 along c). With the transitions between bands, the lowest plasmon lies at 9.26 eV, where the mean ε₁ rises through zero and ε₂, with the free electrons' part, is 1.4.", "Up to 8 eV, the mean ε₂ of the transitions between bands has local peaks of 127 at 0.4 eV and 33 at 1.5 eV. It is already over 1 at 0.3 eV, the lowest energy that is looked at, so no onset is given. A clear window, in which it stays under 1 just above the plasmon, is looked for only where the plasmon lies under 5 eV.", "The absorption of a small sphere of it in water has no strong, clear peak between 0.5 and 5 eV, but rises to 146 μm² per μm³ by 5 eV. The sphere's plasmon needs ε₁ near −3.5 and a small ε₂."]}, "run_times": {"this_property": ["r²SCAN single point with independent-particle optics (6 atoms, 588 k-points, 43 empty bands, k·p interpolation between the k-points): 9.6 min on 4 vCPUs (AMD EPYC)."]}}